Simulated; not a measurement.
{"formula": "Mn2Co2Ir2GaAl", "space_group": "P-4m2", "property": "orbital make-up of the electronic states", "method": {"name": "r²SCAN, with Löwdin's projections of the states", "program": "our DFT code", "known_error": "In our tests on 61 crystals, our DFT code and VASP agreed within 0.05 eV on a centre and 1 point on a share nine times in ten, but another choice of orbitals often changes a share by 10 to 60% of itself, and typically moves a centre by 0.1 eV, or by 0.3 for an early metal's d and 0.7 for a metal's p."}, "notes": ["Our DFT code projects the states on free atoms' orbitals, made orthogonal by Löwdin's method, and our own script averages over energy, so counts and shares are approximate.", "A shell's centre is the mean energy of the middle 80% of its filled states, over all its element's atoms, and its marks are the means around their 10% and 90% points. Its count includes its share of the bonds, so a formally empty shell has one too.", "Energies are from the Fermi level, and states are counted down to −12 eV, or −17 for Ga 4s, Ga 4p and Al 3p. A shell may have gaps between its marks, so its centre is a mean and needn't be a level. Weight in a distant band can pull a mark far out, and the centre too.", "Densities of states are of both spins, and are converged to about 5%, except beside narrow peaks and in dips. Those at the Fermi level are averaged over about 0.1 eV, so beside a steep edge they take in its tail.", "The rest of the states lies in shells that aren't named, such as most elements' outer s, or in no orbital, as between the atoms. Most metals' empty p shells aren't projected on, so their neighbours' counts and shares take in part of that weight.", "These states are calculated without spin–orbit coupling, which would split Ir 5d.", "The remaining notes are on the crystal's structure and ground state.", "r²SCAN puts the magnetic metals Cr, Fe and Co too low in energy beside many of their compounds, so one that has been made can seem unstable, most of all where that element is among its competing phases.", "r²SCAN can give a metal moments that are too large, or that the real one lacks, and can choose the wrong order."], "caution": "The crystal's structure or ground state is in some doubt; see the notes after the results.", "structure": {"cell": {"a": 4.194, "c": 5.942}, "sites": [["Mn", "1a", 0, 0, 0], ["Mn", "1c", 0.5, 0.5, 0.5], ["Co", "2g", 0, 0.5, 0.2504], ["Ir", "2g", 0, 0.5, 0.7473], ["Ga", "1b", 0.5, 0.5, 0], ["Al", "1d", 0, 0, 0.5]], "relaxed_in": "r²SCAN", "starting_structure": "a calculated one from the Open Quantum Materials Database"}, "values": {"filled_shells": {"Mn 3d": {"electrons_per_atom": 5.6, "centre_eV": -2.97, "lower_mark_eV": -5.1, "upper_mark_eV": -1.1}, "Co 3d": {"electrons_per_atom": 7.8, "centre_eV": -2.24, "lower_mark_eV": -4.3, "upper_mark_eV": -1.0}, "Ir 5d": {"electrons_per_atom": 8.2, "centre_eV": -3.47, "lower_mark_eV": -5.5, "upper_mark_eV": -1.4}, "Ga 4s": {"electrons_per_atom": 1.2, "centre_eV": -7.83, "lower_mark_eV": -9.8, "upper_mark_eV": -2.7}, "Ga 4p": {"electrons_per_atom": 2.6, "centre_eV": -4.27, "lower_mark_eV": -7.0, "upper_mark_eV": -1.2}, "Al 3p": {"electrons_per_atom": 2.5, "centre_eV": -4.22, "lower_mark_eV": -7.0, "upper_mark_eV": -1.2}}, "states_at_the_fermi_level_per_eV_per_atom": 0.29, "mean_states_per_eV_per_atom_in_ranges_from_the_fermi_level": {"−1.5 to 0 eV": 0.75, "−0.3 to 0 eV": 0.35, "0 to 0.3 eV": 0.28, "0 to 1.5 eV": 0.46}, "shares_at_the_fermi_level_percent": {"Co 3d": 25, "Mn 3d": 25, "Ir 5d": 24, "Ga 4p": 7, "Al 3p": 7, "Ga 4s": 1, "the rest": 11}, "states_at_the_fermi_level_per_eV_per_atom_of_its_element": {"Mn 3d": 0.3, "Co 3d": 0.3, "Ir 5d": 0.28, "Ga 4s": 0.021, "Ga 4p": 0.17, "Al 3p": 0.16}}, "ground_state": {"method": "r²SCAN", "program": "our DFT code", "energy_above_hull_meV_per_atom": 11, "magnetic_order": "antiferromagnetic"}, "notes_on_the_results": {"notes": ["Within 1.5 eV of the Fermi level the density of states, per eV and atom and averaged over about 0.1 eV, is highest (1.45) at −1.20 eV. Within 1.5 eV of the Fermi level it is lowest (0.28) at +0.15 eV.", "The remaining notes are on the crystal's structure and ground state.", "In its magnetic order, a distortion strains the crystal by up to 0.4% and shifts atoms by up to 0.03 Å, which is averaged out in the structure that is given."]}, "run_times": {"this_property": ["Our DFT code, r²SCAN single point with density of states (16 atoms, 225 k-points, 1,600-point k-mesh for the density of states, spin-polarised): 3.2 min on 16 vCPUs (AMD EPYC)."]}}